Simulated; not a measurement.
{"formula": "ZrPt", "space_group": "Pnma", "property": "orbital make-up of the electronic states", "method": {"name": "r²SCAN, with Löwdin's projections of the states", "program": "our DFT code", "known_error": "In our tests on 61 crystals, our DFT code and VASP agreed within 0.05 eV on a centre and 1 point on a share nine times in ten, but another choice of orbitals often changes a share by 10 to 60% of itself, and typically moves a centre by 0.1 eV, or by 0.3 for an early metal's d and 0.7 for a metal's p."}, "notes": ["Our DFT code projects the states on free atoms' orbitals, made orthogonal by Löwdin's method, and our own script averages over energy, so counts and shares are approximate.", "A shell's centre is the mean energy of the middle 80% of its filled states, over all its element's atoms, and its marks are the means around their 10% and 90% points. Its count includes its share of the bonds, so a formally empty shell has one too.", "Energies are from the Fermi level, and states are counted down to −12 eV, or −17 for Zr 4d. A shell may have gaps between its marks, so its centre is a mean and needn't be a level. Weight in a distant band can pull a mark far out, and the centre too.", "Densities of states are of both spins, and are converged to about 5%, except beside narrow peaks and in dips. Those at the Fermi level are averaged over about 0.1 eV, so beside a steep edge they take in its tail.", "The rest of the states lies in shells that aren't named, such as most elements' outer s, or in no orbital, as between the atoms. Most metals' empty p shells aren't projected on, so their neighbours' counts and shares take in part of that weight.", "These states are calculated without spin–orbit coupling, which would split Pt 5d."], "values": {"filled_shells": {"Zr 4d": {"electrons_per_atom": 3.0, "centre_eV": -2.75, "lower_mark_eV": -5.6, "upper_mark_eV": -0.3}, "Pt 5d": {"electrons_per_atom": 8.8, "centre_eV": -4.1, "lower_mark_eV": -5.5, "upper_mark_eV": -2.7}}, "states_at_the_fermi_level_per_eV_per_atom": 0.65, "mean_states_per_eV_per_atom_in_ranges_from_the_fermi_level": {"−1.5 to 0 eV": 0.58, "−0.3 to 0 eV": 0.64, "0 to 0.3 eV": 0.58, "0 to 1.5 eV": 0.81}, "shares_at_the_fermi_level_percent": {"Zr 4d": 66, "Pt 5d": 10, "the rest": 24}, "states_at_the_fermi_level_per_eV_per_atom_of_its_element": {"Zr 4d": 0.86, "Pt 5d": 0.13}}, "structure": {"cell": {"a": 6.444, "b": 4.355, "c": 5.451}, "sites": [["Zr", "4c", 0.1784, 0.25, 0.1432], ["Pt", "4c", 0.0455, 0.25, 0.6615]], "relaxed_in": "r²SCAN", "starting_structure": "a calculated one from the Alexandria database"}, "ground_state": {"method": "r²SCAN", "program": "our DFT code", "energy_above_hull_meV_per_atom": 17, "magnetic_order": "none"}, "notes_on_the_results": {"notes": ["Within 1.5 eV of the Fermi level the density of states, per eV and atom and averaged over about 0.1 eV, is highest (1.49) at the upper end of that range. Within 1.5 eV of the Fermi level it is lowest (0.44) at the lower end of that range.", "The remaining notes are on the crystal's structure and ground state.", "The crystal lies 17 meV per atom above another structure of this formula, one from the Materials Project in space group Cmcm."]}, "run_times": {"this_property": ["Our DFT code, r²SCAN single point with density of states (8 atoms, 336 k-points, 1,800-point k-mesh for the density of states): 54 s on 16 vCPUs (Intel Xeon)."]}}